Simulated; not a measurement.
{"formula": "C6H12Cl6N8O2P6", "space_group": "P-1", "property": "electric field gradients and quadrupole couplings", "method": {"name": "r²SCAN+rVV10", "program": "dft", "known_error": "In our tests on 74 crystals, 83 quadrupole couplings of various elements lay typically 10% from the measured ones, and within 25% four times in five, though small ones can be far off."}, "notes": ["The gradients are for atoms at rest. Vzz is the tensor's principal value of largest size. A coupling is the size of eQVzz/h, for the isotope's tabulated quadrupole moment Q (Stone, IAEA, INDC(NDS)-0833, 2021). A site's number counts its element's sites in the structure's order.", "Our tests had no ²H, and no ¹⁴N in a molecule. Where water or a CH₃, NH₃ or NH₄ group turns, a measured coupling is an average, and can be far smaller.", "The remaining notes are on the crystal's structure and ground state.", "In a crystal of molecules, the gap in r²SCAN+rVV10 was typically 35 to 45% narrower than by G₀W₀ in our tests."], "caution": "Some of these results are doubtful; see the notes after them.", "values": {"sites": {"C1": {"Vzz_1e21_V_per_m2": 5.73, "asymmetry": 0.18}, "C2": {"Vzz_1e21_V_per_m2": -0.85, "asymmetry": 0.91}, "C3": {"Vzz_1e21_V_per_m2": 4.1, "asymmetry": 0.27}, "H1": {"Vzz_1e21_V_per_m2": 2.71, "asymmetry": 0.08, "isotope": "2H", "quadrupole_coupling_size_MHz": 0.187, "highest_NQR_line_MHz": 0.144}, "H2": {"Vzz_1e21_V_per_m2": 2.78, "asymmetry": 0.02, "isotope": "2H", "quadrupole_coupling_size_MHz": 0.192, "highest_NQR_line_MHz": 0.145}, "H3": {"Vzz_1e21_V_per_m2": 2.69, "asymmetry": 0.1, "isotope": "2H", "quadrupole_coupling_size_MHz": 0.186, "highest_NQR_line_MHz": 0.144}, "H4": {"Vzz_1e21_V_per_m2": 2.65, "asymmetry": 0.06, "isotope": "2H", "quadrupole_coupling_size_MHz": 0.183, "highest_NQR_line_MHz": 0.14}, "H5": {"Vzz_1e21_V_per_m2": 2.7, "asymmetry": 0.02, "isotope": "2H", "quadrupole_coupling_size_MHz": 0.187, "highest_NQR_line_MHz": 0.141}, "H6": {"Vzz_1e21_V_per_m2": 2.68, "asymmetry": 0.09, "isotope": "2H", "quadrupole_coupling_size_MHz": 0.185, "highest_NQR_line_MHz": 0.143}, "P1": {"Vzz_1e21_V_per_m2": 3.69, "asymmetry": 0.19}, "P2": {"Vzz_1e21_V_per_m2": -5.82, "asymmetry": 0.82}, "P3": {"Vzz_1e21_V_per_m2": 5.32, "asymmetry": 0.38}, "O": {"Vzz_1e21_V_per_m2": 15.4, "asymmetry": 0.61, "isotope": "17O", "quadrupole_coupling_size_MHz": 9.55, "highest_NQR_line_MHz": 2.7}, "N1": {"Vzz_1e21_V_per_m2": 5.71, "asymmetry": 0.28, "isotope": "14N", "quadrupole_coupling_size_MHz": 2.82, "highest_NQR_line_MHz": 2.32}, "N2": {"Vzz_1e21_V_per_m2": 5.61, "asymmetry": 0.4, "isotope": "14N", "quadrupole_coupling_size_MHz": 2.77, "highest_NQR_line_MHz": 2.36}, "N3": {"Vzz_1e21_V_per_m2": -9.63, "asymmetry": 0.12, "isotope": "14N", "quadrupole_coupling_size_MHz": 4.76, "highest_NQR_line_MHz": 3.71}, "N4": {"Vzz_1e21_V_per_m2": 5.77, "asymmetry": 0.45, "isotope": "14N", "quadrupole_coupling_size_MHz": 2.85, "highest_NQR_line_MHz": 2.46}, "Cl1": {"Vzz_1e21_V_per_m2": 28.6, "asymmetry": 0.05, "Vzz_axis": "towards a neighbouring P", "isotope": "35Cl", "quadrupole_coupling_size_MHz": 56.5, "highest_NQR_line_MHz": 28.3}, "Cl2": {"Vzz_1e21_V_per_m2": 26.8, "asymmetry": 0.06, "Vzz_axis": "towards a neighbouring P", "isotope": "35Cl", "quadrupole_coupling_size_MHz": 53.0, "highest_NQR_line_MHz": 26.5}, "Cl3": {"Vzz_1e21_V_per_m2": 27.9, "asymmetry": 0.02, "Vzz_axis": "towards a neighbouring P", "isotope": "35Cl", "quadrupole_coupling_size_MHz": 55.2, "highest_NQR_line_MHz": 27.6}}}, "structure": {"cell": {"a": 8.016, "b": 8.458, "c": 9.208, "alpha": 104.46, "beta": 100.44, "gamma": 116.2}, "sites": [["C", "2i", 0.0428, 0.2194, 0.4243], ["C", "2i", 0.1095, 0.8701, 0.7412], ["C", "2i", 0.2437, 0.788, 0.748], ["H", "2i", 0.0729, 0.118, 0.4588], ["H", "2i", 0.0319, 0.8421, 0.8257], ["H", "2i", 0.1805, 0.3378, 0.4326], ["H", "2i", 0.1607, 0.6339, 0.711], ["H", "2i", 0.2004, 0.0241, 0.7778], ["H", "2i", 0.3461, 0.8462, 0.8685], ["P", "2i", 0.2337, 0.7775, 0.4505], ["P", "2i", 0.3261, 0.6248, 0.1951], ["P", "2i", 0.4036, 0.9902, 0.2764], ["O", "2i", 0.0171, 0.6926, 0.4533], ["N", "2i", 0.2361, 0.6054, 0.3323], ["N", "2i", 0.3054, 0.9648, 0.4092], ["N", "2i", 0.361, 0.8379, 0.6406], ["N", "2i", 0.3817, 0.8068, 0.1514], ["Cl", "2i", 0.1414, 0.3909, 0.9968], ["Cl", "2i", 0.2864, 0.0979, 0.1444], ["Cl", "2i", 0.4355, 0.4057, 0.7602]], "relaxed_in": "r²SCAN+rVV10", "starting_structure": "a measured one from the Crystallography Open Database"}, "ground_state": {"method": "r²SCAN+rVV10", "program": "dft", "energy_above_hull_meV_per_atom": 159, "magnetic_order": "none"}, "notes_on_the_results": {"notes": ["By Löwdin's projections, Cl1's p orbital along the axis of Vzz holds 1.43 electrons, and the two across it 1.93 each on average; Cl2's p orbital along the axis of Vzz holds 1.45 electrons, and the two across it 1.93 each on average; Cl3's p orbital along the axis of Vzz holds 1.43 electrons, and the two across it 1.93 each on average. These counts move charge from anions to cations, so they compare only between sites with like neighbours, and to about 0.03 electron. In our tests such counts followed large changes of a gradient, but not always those of about 10%.", "Where the asymmetry is near 1, Vzz's sign and axis say little."]}, "run_times": {"this_property": ["r²SCAN+rVV10 single point with electric field gradients (40 atoms, 100 k-points): 27 s on 16 vCPUs (AMD EPYC).", "r²SCAN+rVV10 single point (40 atoms, 100 k-points): 31 s on 16 vCPUs (AMD EPYC).", "Together these used 15 vCPU-minutes."]}}